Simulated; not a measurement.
{"formula": "(NH4)2TiF6", "space_group": "P-3m1", "property": "band gap", "method": {"name": "HSE06, without phonons or spin–orbit coupling, but for the values that name the coupling", "program": "dft", "known_error": "In our tests on crystals of molecules or rare-gas atoms, HSE06's gap was 2 to 4.6 eV narrower than our G₀W₀'s and 3.8 narrower than one measured band gap, though 0.3 above one edge of absorption."}, "values": {"band_gap_eV": 7.19, "gap_type": "direct", "valence_top_at": "Γ", "conduction_bottom_at": "Γ", "least_direct_gap_eV": 7.19, "band_gap_with_spin_orbit_eV": 7.18}, "structure": {"cell": {"a": 5.857, "c": 4.62}, "sites": [["N", "2d", "1/3", "2/3", 0.3023], ["H", "2d", "1/3", "2/3", 0.0811], ["H", "6i", 0.2388, 0.7612, 0.3791], ["Ti", "1a", 0, 0, 0], ["F", "6i", 0.1521, 0.8479, 0.7704]], "relaxed_in": "r²SCAN+rVV10", "starting_structure": "a measured one from the Crystallography Open Database"}, "ground_state": {"method": "r²SCAN+rVV10", "program": "dft", "energy_above_hull_meV_per_atom": 0, "band_gap_eV": 5.52, "magnetic_order": "none"}, "notes_on_the_results": {"notes": ["The gap with spin–orbit coupling is HSE06's, less the 0.01 eV that the coupling takes from the gap in r²SCAN on this structure."]}, "run_times": {"this_property": ["HSE06 single point with band energies (17 atoms, 48 k-points, bands at 2 k-points): 12 s on 16 vCPUs (AMD EPYC).", "r²SCAN single point, 2 runs (17 atoms): 7 s (80 k-points) and 11 s (384 k-points) on 4 vCPUs (AMD EPYC).", "r²SCAN single point with band energies, 2 runs (17 atoms, 80 k-points): 8 s (bands at 3 k-points) and 10 s (bands at 68 k-points) on 4 vCPUs (AMD EPYC).", "r²SCAN+SOC single point with band energies (17 atoms, 80 k-points, with a search for the band edges over many further k-points): 7 s on 16 vCPUs (AMD EPYC).", "Together these used 7.5 vCPU-minutes.", "Of these, the runs added for a study of the band edges with spin–orbit coupling (methods run: r²SCAN, r²SCAN+SOC) used 4.3 vCPU-minutes.", "A calculation may also rest on runs that weren't added for it."]}}